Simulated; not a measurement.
{"step": "cyclo[CH2CH2CH2CHCHCH]* → chd* + H*", "abbreviations": {"chd": "1,3-cyclohexadiene, C6H8"}, "face": "C49-TiSi₂(021)", "about": "Part of a network of reactions for the thermal atomic layer deposition of TiSi2 on itself. The slab was cut from the crystal at rev-vdW-DF2's lattice (a = 3.537, b = 13.585, c = 3.572 Å), and is 8.6 Å thick, with its lowest 56% of atoms held and Si outermost. In rev-vdW-DF2 it had the lowest surface energy, by only 0.1%, of 34 endings of 9 low-index faces that aren't polar, each in its smallest cell, at chemical potentials midway between those of the film's equilibria with its two neighbouring solids. In rev-vdW-DF2's tests of this slab with Cl, CO and an adatom, a finer k-mesh than the energies' moved an energy of adsorption by up to 0.010 eV (0.7%), a wider cell (where the site was the same) by 0.01 eV (0.8%), and more held layers by 0.04 eV (3.3%), where the percentages are of those energies' mean size. By rev-vdW-DF2's static energies this ending would take up more Si even at the film's Si-poor limit, so a lone fragment here binds to a face that would probably be partly covered. The solid TiSi2 of a cycle's reactions is the usual form, against which this one's static energy is -0.015 eV an atom in rev-vdW-DF2. The film is taken to be this form of the crystal, though it may grow in another, or be amorphous.", "method": "Plane-wave PAW DFT in our DFT code. rev-vdW-DF2 made the structures and vibrations, from starts that learned potentials proposed, and r²SCAN+rVV10, optB88-vdW and RPBE are single points on those structures. optB88-vdW is close kin to rev-vdW-DF2, so their agreement shows little, and RPBE has no dispersion, so it binds large fragments too weakly. A star marks what is adsorbed. Each fragment is alone in its cell on a clean face, where a film that grows is crowded and rough. Energies are electronic, with no zero-point energy unless they say so. The slab is Ti30Si60, with its lowest 50 atoms held, in a cell of 1.36 nm² by 27.5 Å, with a dipole correction. Its k-mesh is 2×2 shifted for structures and 3×3 for energies, which are extrapolated from a Gaussian smearing of 0.2 eV. Each energy had a search for lower electronic states. rev-vdW-DF2's also tested for a magnet, and the other methods have spin only where it found one. Wavenumbers are with the slab held still, so by the reduced mass the stretch of a bond to one of its atoms is too low, by up to about half where that atom is much the lighter. Reactants and products are each at their lowest found, and apart, from runs that aren't among those timed here. Atoms count as bonded within 1.22 times the sum of their covalent radii plus 0.1 Å, and hollows of different stacking aren't told apart.", "search": "The learned potential PET-MAD began 18 scans and 40 guesses with the bonds half made, and refined the lowest, which it also tried at 24 other places. Another learned potential climbed from 32 copies of the lowest tops. DFT tried 2 of the lowest paths, and a lower one may exist. Moves between sites and conformers are taken to be faster than the step. One calculator jumped between all these structures, which is the likely cause of any warning on its trajectory's energy.", "known_errors": ["Against 15 barriers of small molecules on Ru, Rh, Ir and NiAl, derived from measurements (three are those of functionals that match molecular beams, one of them RPBE), the mean absolute error was 0.41 eV (46% of the mean size) in rev-vdW-DF2, 0.50 (55%) in r²SCAN+rVV10, 0.35 (39%) in optB88-vdW and 0.16 (18%) in RPBE. On average rev-vdW-DF2 put the 7 from the gas 0.56 eV (77%) too low, the 5 splittings on the surface 0.29 eV (31%) too low and the 3 recombinations 0.28 eV (22%) too high. In rev-vdW-DF2, 29 differences between them of over 0.2 eV (0.87 on average) were 58% off, and 86% had the right sign. So rev-vdW-DF2 missed our pass mark (0.2 eV and 25%, with differences under 50% off and 85% right in sign). RPBE met it. Trends between faces are barely tested. No measured case had a halogen, a precursor or a large ligand, or was on Mo or a silicide.", "A random 162 steps were searched again on PET-MAD alone, about three times as hard and from another seed. In rev-vdW-DF2 its top was over 0.1 eV lower (about 14% of a typical barrier) in 24, and that much higher in 11. Only 10 of the lower ones were converged saddles that lead to the products, and those were at most 0.5 eV lower.", "As a test of the program alone, VASP made r²SCAN+rVV10 single points on the same structures for 1099 steps of smaller fragments without spin. Its barriers differed from our DFT code's by a mean 0.004 eV (0.6% of their mean size), and by at most 0.03."], "outcome": "The top is a saddle that was converged on DFT's forces, with a negative curvature along its mode. DFT relaxations from its two sides gave the structures before and after it. Those could stop at 0.05 eV/Å, so either may be a shelf and no true minimum.", "top_above_the_reactants_eV": {"rev-vdW-DF2": 1.16, "r²SCAN+rVV10": 1.25, "optB88-vdW": 1.13, "RPBE": 0.91, "range": "0.34 eV, 31% of their mean size (0.12 eV without RPBE)"}, "reaction_energy_eV": {"rev-vdW-DF2": 0.17, "r²SCAN+rVV10": 0.13, "optB88-vdW": 0.18, "RPBE": 0.11, "range": "0.07 eV, 47% of their mean size (0.05 eV without RPBE)", "signs": "agree"}, "rates": {"about": "By transition-state theory, at kT/h over the highest in free energy of the top and the two sides, with no tunnelling, diffusion or count of equivalent paths. Where two fragments meet, a constant is per site, and is to be multiplied by both coverages. The adsorbate's atoms vibrate harmonically on a rigid slab, with imaginary modes and those under 50 cm⁻¹ raised to that, which understates the entropy of what is loosely bound.", "°C": [200, 300, 400], "forward": {"rev-vdW-DF2_zero_point_change_to_the_top_eV": -0.17, "rev-vdW-DF2_prefactor_over_the_top_at_300_°C_per_s": "6.9e+13", "log10_rate_constant_per_s": {"rev-vdW-DF2": [3.2, 5.1, 6.5], "r²SCAN+rVV10": [2.2, 4.3, 5.9], "optB88-vdW": [3.5, 5.4, 6.7], "RPBE": [5.8, 7.3, 8.4], "range": [3.6, 3.0, 2.5], "range_without_RPBE": [1.3, 1.1, 0.8]}}, "backward": {"rev-vdW-DF2_zero_point_change_to_the_top_eV": -0.06, "rev-vdW-DF2_prefactor_over_the_top_at_300_°C_per_s": "1.2e+13", "log10_rate_constant_per_s": {"rev-vdW-DF2": [3.1, 4.9, 6.2], "r²SCAN+rVV10": [1.7, 3.7, 5.2], "optB88-vdW": [3.5, 5.3, 6.5], "RPBE": [5.1, 6.6, 7.6], "range": [3.4, 2.9, 2.4], "range_without_RPBE": [1.8, 1.6, 1.3]}}}, "in_rev-vdW-DF2": {"apart": {"cyclo[CH2CH2CH2CHCHCH]*": "C to 2 Ti; C to 1 Si and 1 Ti (×2); H to 1 Ti (×2)", "chd*": "C to 1 Si (×2)", "H*": "H to 1 Si"}, "along_the_path": {"before": {"eV_against_the_top_on_the_structures_mesh": -0.94, "parting_C11–H13_Å": 1.1, "bonded": "C to 1 Si"}, "top": {"eV_against_the_top_on_the_structures_mesh": 0.0, "parting_C11–H13_Å": 1.71, "bonded": "C to 1 Si; H to 1 Si"}, "after": {"eV_against_the_top_on_the_structures_mesh": -0.28, "parting_C11–H13_Å": 2.95, "bonded": "C to 1 Si and 1 Ti; C to 1 Si; H to 1 Si and 1 Ti"}}, "at_the_top": {"bonds_to_the_slab_Å": {"C3–Si(s)": [1.96], "H13–Si(s)": [1.62]}, "own_bonds_Å": {"C1–C3": 1.48, "C3–C5": 1.53, "C5–C8": 1.53, "C8–C11": 1.51, "C1–C14": 1.39, "C11–C14": 1.4}, "bader_charge_e": -0.99, "bader_charges_e": {"C1": -0.15, "C3": -0.56, "C5": 0.05, "C8": 0.03, "C11": -0.06, "C14": -0.01}, "work_function_eV": {"clean": 4.95, "with_it": 4.35}, "largest_move_of_a_slab_atom_Å": 0.26, "wavenumbers_cm-1": "666i 79 85 103 151 162 263 348 424 517 526 549 666 698 736 779 826 886 899 933 952 988 1049 1062 1094 1126 1149 1188 1263 1271 1294 1314 1350 1397 1418 1439 1504 2794 2907 2915 2931 2946 2959 3054 3069", "structure_Å": "C1 0.00 0.00 1.64; H2 1.04 0.32 1.48; C3 -0.32 -1.44 1.52; H4 0.60 -2.05 1.57; C5 -1.36 -1.90 2.54; H6 -0.87 -1.89 3.54; H7 -1.67 -2.94 2.35; C8 -2.58 -0.98 2.57; H9 -3.21 -1.20 3.45; H10 -3.23 -1.23 1.69; C11 -2.21 0.48 2.56; H12 -2.83 1.17 3.13; H13 -2.95 1.03 1.12; C14 -0.91 0.87 2.22; H15 -0.63 1.93 2.34; Si(s) -0.85 -1.64 -0.35; Si(s) -3.51 0.82 -0.39"}}, "doubts": ["Some of these results are doubtful; see the notes after them."], "notes_on_the_results": {"doubts": ["cyclo[CH2CH2CH2CHCHCH]* moves an atom of the slab by 1.25 Å, so it doesn't simply lie on the face as that was cut."]}, "run_times": ["a search for a fragment's poses with the learned potential PET-MAD (105 atoms): 719 s on 16 vCPUs (AMD EPYC).", "a search for a step's saddles with the learned potential PET-MAD (105 atoms): 1,091 s on 16 vCPUs (AMD EPYC).", "rev-vdW-DF2 search for a saddle and its ends in our DFT code, with the learned potential PET-MAD choosing the steps (105 atoms): 708 s on 16 vCPUs (AMD EPYC).", "rev-vdW-DF2 relaxation of a slab in our DFT code (90 atoms): 52 s on 16 vCPUs (Intel Xeon).", "rev-vdW-DF2 single point on a slab in our DFT code, with a search for lower electronic states, 3 runs (90 to 105 atoms): 22 to 345 s each on 16 vCPUs (AMD EPYC).", "r²SCAN+rVV10 single point on a slab in our DFT code, with a search for lower electronic states, 2 runs (90 to 105 atoms): 124 to 187 s each on 16 vCPUs (AMD EPYC).", "optB88-vdW single point on a slab in our DFT code, with a search for lower electronic states, 2 runs (90 to 105 atoms): 68 to 73 s each on 16 vCPUs (AMD EPYC, Intel Xeon).", "RPBE single point on a slab in our DFT code, with a search for lower electronic states, 2 runs (90 to 105 atoms): 38 to 49 s each on 16 vCPUs (AMD EPYC).", "searches for saddles and their ends with a learned potential, and not DFT (105 atoms): 25 s on one shared H100.", "rev-vdW-DF2 force constants of an adsorbate by finite differences in our DFT code, 3 runs (105 atoms): 766 to 1,373 s each on 16 vCPUs (AMD EPYC, Intel Xeon)."]}